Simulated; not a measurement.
{"reaction": "InMe2Cl → InMeCl + Me", "what": "Loss of Me from chlorodimethylindium as a radical, in the gas", "ligands": {"Me": "methyl"}, "about": "Each species is calculated as one uncharged molecule in vacuum, in its lowest form found, whatever its form in a real solid, liquid or vapour. Molecules are chosen to fill series, and some have never been made.", "series": ["Loss of Me from MMe2Cl as a radical, in the gas", "Loss of X from InClX2 as a radical, in the gas", "Loss of Me from InMe2Z as a radical, in the gas", "Loss of Me from InMeₙCl₃₋ₙ as a radical, in the gas"], "method": {"program": "The DFT code, in Gaussian basis sets, with all electrons and scalar relativity (X2C).", "structures": "Shapes, conformers and spins were searched with the learned potential OrbMol-v2. The lowest few of each spin were then relaxed in PBE0-D3(BJ), which also gave the harmonic vibrations. That used x2c-TZVPPall on C and H, and the energies' basis on other atoms.", "energies": "Single points on those structures, each with a search for lower electronic states, in x2c-TZVPPall (quadruple zeta from K on) with added diffuse functions, and with no counterpoise correction. Open shells are unrestricted, and so is a singlet where that lowers it. Each species has the spin that is lowest in ωB97M-V, which is the main method. ωB97M(2) is a double hybrid.", "CCSD(T)": "On restricted Hartree–Fock orbitals, in x2c-TZVPPall, plus MP2's change on going to x2c-QZVPPall with added diffuse functions. Hf to Hg instead have cc-pwCVTZ-PP and cc-pwCVQZ-PP, with core potentials. The valence is correlated, with any shells just under it, and the rest is frozen. It isn't extrapolated to a complete basis.", "thermal_terms": "An ideal gas at 1 bar, of rigid rotors with PBE0-D3(BJ)'s unscaled harmonic vibrations. The entropy of modes under about 100 cm⁻¹ is damped by Grimme's formula. Only one conformer counts, so entropies and free energies of floppy molecules are rough. All the methods share these terms, and the spin–orbit shift.", "charges_and_bond_orders": "Intrinsic charges and spin populations come from the DFT code's own form of intrinsic atomic orbitals, and bond orders are Wiberg–Mayer indices in similar orbitals.", "spin_orbit_coupling": "Its shift is that of self-consistent two-component PBE0, in a triple-zeta basis with spin–orbit core potentials on heavy atoms. A light degenerate radical has its first-order lowering instead, and a free F, Cl or Br atom has its hydride's shift plus that lowering (an atom's from the DFT code's built-in PBE atom)."}, "check_against_measurements": "This reaction counts as unchecked, as the check had too few cases like it. On 36 measured main-group bond enthalpies (nearly all to H, halogens or alkyls, and none of them to Ga or In), ωB97M-V is off by a mean of 10 kJ/mol (3.1%), and passes the marks that were set beforehand.", "check_of_the_search": "Of 139 random reactions that were searched again, with 2.5 times the effort and other random starts, 0 of 263 species and 2 of 32 saddles came out over 4 kJ/mol lower. The largest fall in a barrier was 41 kJ/mol (13%). The reaction enthalpies moved by a mean of 0.1 kJ/mol (0.04%). That leaves out 1 whose repeat hadn't ended.", "products_less_reactants": {"enthalpy_at_298_K_kJ_per_mol": {"ωB97M-V": 266.0, "PBE0-D3(BJ)": 252.3, "r²SCAN-D4": 234.4, "ωB97M(2)": 266.8, "CCSD(T)": 260.7}, "agreement": "The 5 values agree on its sign. They span 32 kJ/mol, or 12% of ωB97M-V's.", "its_parts_kJ_per_mol": {"ωB97M-V electronic energy": 279.8, "spin–orbit shift": 0.1, "PBE0-D3(BJ) zero-point energy": -17.7, "heating to 298 K": 3.8}, "PBE0-D3(BJ)_entropy_at_298_K_J_per_mol_K": 155, "ωB97M-V_Gibbs_energy_at_1_bar_kJ_per_mol": {"298 K": 220, "500 K": 187, "700 K": 154}, "D3(BJ)_dispersion's_part_of_PBE0's_value_kJ_per_mol": 4.9}, "the_broken_bond_in_PBE0-D3(BJ)": {"ligand": "Me", "distances_Å": {"In–C": 2.135}, "bond_order": 0.86, "relaxed_force_constant_N_per_m": 200, "ligand's_intrinsic_charge_e": -0.28, "ligand's_Bader_charge_e": -0.33, "electronic_energy_to_part_the_unrelaxed_fragments_kJ_per_mol": 299, "their_relaxation_afterwards_kJ_per_mol": {"the rest": -3, "the ligand": -31}}, "ceilings_on_the_rate": {"method": "A rough ceiling, as no path was searched: the equilibrium constant, times the rate at which the two products would rejoin if every collision of hard spheres 5 Å across did so, and at most kT/h. A barrier to rejoining, a change of spin or the need to line up makes the real rate lower, perhaps by powers of ten. It's the forward rate alone, in the high-pressure limit, so a small molecule at a reactor's pressure can be far slower, and a surface far faster. The rates aren't checked against measurements, and an error of 10 kJ/mol changes one 8-fold at 300 °C. The methods share their entropies, whose error can be tenfold too, and isn't in the spread.", "200 °C": {"log10_of_the_rate_per_s": {"ωB97M-V": -11.1, "PBE0-D3(BJ)": -9.6, "r²SCAN-D4": -7.6, "ωB97M(2)": -11.2, "CCSD(T)": -10.5}, "spread_across_methods_in_powers_of_ten": 3.6, "in_ωB97M-V": {"set_by": "the products' parting", "ΔH_kJ_per_mol": 266, "log10_of_the_prefactor_of_exp(−ΔH/RT)_per_s": 18.3}}, "300 °C": {"log10_of_the_rate_per_s": {"ωB97M-V": -6.0, "PBE0-D3(BJ)": -4.7, "r²SCAN-D4": -3.1, "ωB97M(2)": -6.0, "CCSD(T)": -5.5}, "spread_across_methods_in_powers_of_ten": 2.9, "in_ωB97M-V": {"set_by": "the products' parting", "ΔH_kJ_per_mol": 265, "log10_of_the_prefactor_of_exp(−ΔH/RT)_per_s": 18.2}}, "400 °C": {"log10_of_the_rate_per_s": {"ωB97M-V": -2.3, "PBE0-D3(BJ)": -1.3, "r²SCAN-D4": 0.1, "ωB97M(2)": -2.4, "CCSD(T)": -1.9}, "spread_across_methods_in_powers_of_ten": 2.5, "in_ωB97M-V": {"set_by": "the products' parting", "ΔH_kJ_per_mol": 265, "log10_of_the_prefactor_of_exp(−ΔH/RT)_per_s": 18.2}}}, "species": [{"species": "InMe2Cl", "name": "chlorodimethylindium", "formula": "C2H6ClIn", "spin": "singlet", "starts_relaxed": {"by the learned potential": 16, "by DFT, until clearly higher": 1}, "in_PBE0-D3(BJ)": {"bonds_to_the_centre": [{"ligand": "Me", "count": 2, "distances_Å": {"In–C": 2.135}, "bond_order": 0.86, "relaxed_force_constant_N_per_m": 200, "ligand's_intrinsic_charge_e": -0.28}, {"ligand": "Cl", "count": 1, "distances_Å": {"In–Cl": 2.374}, "bond_order": 0.84, "relaxed_force_constant_N_per_m": 171, "ligand's_intrinsic_charge_e": -0.45}], "angles_degrees": {"C–In–C": [140], "C–In–Cl": [110]}, "centre's_charge_e": {"intrinsic": 1.01, "Bader": 1.32}, "dipole_moment_D": 3.81, "highest_filled_level_eV": -7.59, "orbital_gap_eV": 6.36, "zero_point_energy_kJ_per_mol": 189.0, "entropy_at_298_K_J_per_mol_K": 370, "strongest_harmonic_infrared_bands_[cm⁻¹,km/mol]": [[331, 58], [542, 35], [733, 39], [755, 73], [3064, 14]], "atoms_Å": "In 0.000 0.000 0.000; C -0.372 -1.529 1.442; H -1.445 -1.584 1.624; H 0.118 -1.252 2.375; H -0.007 -2.501 1.113; C 0.916 0.268 -1.910; H 0.179 0.696 -2.589; H 1.737 0.978 -1.806; H 1.292 -0.667 -2.320; Cl -0.890 2.062 0.768"}}, {"species": "InMeCl", "name": "chloro(methyl)indium", "formula": "CH3ClIn", "spin": "doublet", "⟨S²⟩_in_ωB97M-V": 0.758, "starts_relaxed": {"by the learned potential": 24, "by DFT, until clearly higher": 3}, "in_PBE0-D3(BJ)": {"bonds_to_the_centre": [{"ligand": "Me", "count": 1, "distances_Å": {"In–C": 2.211}, "bond_order": 0.87, "relaxed_force_constant_N_per_m": 124, "ligand's_intrinsic_charge_e": -0.22}, {"ligand": "Cl", "count": 1, "distances_Å": {"In–Cl": 2.384}, "bond_order": 0.9, "relaxed_force_constant_N_per_m": 164, "ligand's_intrinsic_charge_e": -0.43}], "angles_degrees": {"C–In–Cl": [112]}, "centre's_charge_e": {"intrinsic": 0.65, "Bader": 0.9}, "centre's_intrinsic_spin_population": 0.62, "dipole_moment_D": 3.51, "highest_filled_level_eV": -6.01, "orbital_gap_eV": 2.75, "zero_point_energy_kJ_per_mol": 93.1, "entropy_at_298_K_J_per_mol_K": 331, "strongest_harmonic_infrared_bands_[cm⁻¹,km/mol]": [[318, 63], [415, 11], [686, 16], [1096, 12], [1435, 5]], "atoms_Å": "In 0.000 0.000 0.000; C 1.224 1.835 0.152; H 1.455 2.130 -0.871; H 0.680 2.613 0.679; H 2.131 1.549 0.684; Cl 1.157 -1.762 -1.113"}}, {"species": "Me", "name": "methyl radical", "formula": "CH3", "smiles": "[CH3]", "spin": "doublet", "⟨S²⟩_in_ωB97M-V": 0.753}], "run_times": ["search over shapes, conformers and spins, with the learned potential OrbMol-v2, 3 runs (4 to 10 atoms): 14 to 31 s each on 4 vCPUs (AMD EPYC).", "PBE0-D3(BJ) relaxations and vibrations, in the DFT code, 3 runs (4 to 10 atoms): 14 to 199 s each on 4 vCPUs (AMD EPYC, Intel Xeon).", "single points in four functionals, with PBE0's charges and bond orders, in the DFT code, 3 runs (4 to 10 atoms): 15 to 98 s each on 4 vCPUs (AMD EPYC).", "PBE0 single points without and with spin–orbit coupling, in the DFT code, 3 runs (4 to 10 atoms): 3 to 25 s each on 4 vCPUs (AMD EPYC).", "CCSD(T) in a triple-zeta basis, and MP2 in a quadruple-zeta one, in the DFT code (10 atoms): 30 s on 16 vCPUs (AMD EPYC).", "CCSD(T) in a triple-zeta basis, and MP2 in a quadruple-zeta one, in the DFT code (6 atoms): 41 s on 8 vCPUs (AMD EPYC).", "CCSD(T) in a triple-zeta basis, and MP2 in a quadruple-zeta one, in the DFT code (4 atoms): 4 s on 4 vCPUs (AMD EPYC).", "PBE0-D3(BJ) single points of the two unrelaxed fragments, in the DFT code (6 atoms): 7 s on 4 vCPUs (AMD EPYC)."]}